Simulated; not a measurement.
{"formula": "Ho3ScO6", "space_group": "R-3", "property": "electronic permittivity and Born charges", "method": {"name": "HSE06 perturbation theory, with the ions held, on the structure from r²SCAN", "program": "our DFT code", "known_error": "In our tests of HSE06 on 19 crystals without moments, the electronic permittivity was typically 2% from the measured one, and at worst 35% too low, but no tested crystal had 4f in the core."}, "notes": ["The indices and the reflectance, at normal incidence, hold well below the gap and above the vibrations, and the polarisability is by Clausius and Mossotti's relation. A single permittivity is a mean over directions, and the single index and the reflectance follow from the mean electronic permittivity. The principal indices are listed lowest first, and the birefringence is their spread.", "Tensors have x along a and y in the plane of a and b, and a Born tensor is that of the atom at its site's listed position, with a row for each direction of the field. An element's sites are numbered in the structure's order.", "The structure's stability wasn't tested in HSE06.", "The remaining notes are on the crystal's structure and ground state.", "Ho is calculated as trivalent, with its 4f electrons held in the core, so their moment and levels are left out. Its PAW file is pslibrary's, regenerated with an added f projector that was set by agreement with VASP.", "The gap in r²SCAN is usually too narrow, but the 4f levels that are left out, above all Pr's and Tb's, can really lie inside a wide gap, and make the real one narrower still."], "structure": {"cell": {"a": 9.386, "c": 10.886}, "sites": [["Ho", "18f", 0.0412, 0.2669, 0.2057], ["Sc", "3a", 0, 0, 0], ["Sc", "3b", 0, 0, 0.5], ["O", "18f", 0.027, 0.2102, 0.4032], ["O", "18f", 0.0279, 0.1859, 0.8788]], "relaxed_in": "r²SCAN", "starting_structure": "a calculated one from the Materials Project"}, "values": {"electronic_permittivity": 3.65, "refractive_index": 1.91, "principal_refractive_indices": [1.897, 1.918, 1.918], "birefringence": 0.021, "reflectance_below_the_gap": 0.098, "electronic_polarisability_Å3_per_formula_unit": 15.5, "electronic_permittivity_tensor": [[3.68, 0, 0], [0, 3.68, 0], [0, 0, 3.6]], "born_charges_e": [{"site": "Ho", "mean": 3.62, "tensor": [[3.86, 0.08, 0.08], [0.1, 3.5, 0.01], [0.03, -0.08, 3.49]]}, {"site": "Sc1", "mean": 3.68, "tensor": [[3.34, -0.02, 0], [0.02, 3.34, 0], [0, 0, 4.37]]}, {"site": "Sc2", "mean": 3.72, "tensor": [[4.13, 0.13, 0], [-0.13, 4.13, 0], [0, 0, 2.9]]}, {"site": "O1", "mean": -2.41, "tensor": [[-2.14, 0, -0.05], [0.03, -2.34, 0.34], [0.05, 0.32, -2.76]]}, {"site": "O2", "mean": -2.44, "tensor": [[-2.59, 0.11, -0.17], [0.09, -2.79, 0.33], [-0.18, 0.36, -1.94]]}]}, "ground_state": {"method": "r²SCAN", "program": "our DFT code", "energy_above_hull_meV_per_atom": 0, "magnetic_order_without_4f_moments": "none"}, "run_times": {"this_property": ["Our DFT code, HSE06 single point (20 atoms, 3×3×3 k-mesh): 32 s on 16 vCPUs (Intel Xeon 6975P-C).", "Our DFT code, HSE06 DFPT permittivity and Born charges with their ground state (20 atoms, 3×3×3 k-mesh): 2.6 min on 32 vCPUs (AMD EPYC).", "Together these used 92 vCPU-minutes."]}}